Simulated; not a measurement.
{"formula": "Mg3Au2", "space_group": "I4/mmm", "property": "optical response and colour of a metal", "method": {"name": "r²SCAN", "program": "dft", "known_error": "In our tests on 21 metals, its reflectance near 633 nm missed the measured one by 4 percentage points in the median, but by 19 to 28 in copper, TiN and AuAl₂, and in an earlier test by 38 in VN."}, "notes": ["The spectrum is that of independent particles, without local fields or spin–orbit coupling. The free electrons' damping isn't calculated, but taken as 0.1 eV. The transitions between bands are smeared by 0.1 eV, and their lifetimes, which would smooth peaks and dips, are left out.", "A reflectance is a flat surface's at normal incidence, and the colour is that of its mirror reflection in daylight. They and ε are means over polarisations. The film is free-standing and has that mean ε, and the sunlight is AM1.5G. The sphere is far smaller than the wavelength, and a value for a range is a mean over photon energy. The dip is the lowest clear local minimum from 390 to 750 nm, and its place is only rough.", "r²SCAN puts the filled d bands of Au too high, so any transitions from them begin too low, in a true metal by some tenths of an eV.", "The lowest plasmon is taken as the first energy at which ε₁ rises through zero with an ε₂ under 2, or under 5 if that zero is sharp. The strongest peak of energy loss can lie far higher. Over 8 eV ε₁ often grazes zero, so the plasmon can be many eV wide, and another zero could have counted. Its energy hasn't been tested against measurement."], "caution": "The crystal's structure or ground state is in some doubt; see the notes after the results.", "structure": {"cell": {"a": 3.397, "c": 15.782}, "sites": [["Mg", "2a", 0, 0, 0], ["Mg", "4e", 0, 0, 0.19], ["Au", "4e", 0, 0, 0.3979]], "relaxed_in": "r²SCAN", "starting_structure": "a calculated one from the Alexandria database"}, "values": {"unscreened_plasma_energy_of_free_electrons_eV": 7.78, "least_unscreened_plasma_energy_over_polarisations_eV": 7.61, "polarisation_of_plasmon_and_onset": "none, as they are those of the mean ε", "lowest_plasmon_eV": 9.06, "interband_onset_eV": null, "reflectance_percent": {"450 nm": 83, "550 nm": 80, "633 nm": 80, "650 nm": 80}, "permittivity_at_633_nm": {"ε1": -22, "ε2": 15}, "dip_in_reflectance": {"wavelength_nm": 620, "reflectance_percent": 80}, "interband_ε2": {"0.5 eV": 73, "0.75 eV": 56, "1 eV": 31, "1.25 eV": 29, "1.5 eV": 22, "2 eV": 14, "3 eV": 4.5, "5 eV": 2.7}, "plasmonic_quality_−ε1/ε2_at_633_nm": 1.4, "colour_CIELAB": {"L*": 92, "a*": -1, "b*": -2, "C*": 2}, "sunlight_absorbed_by_an_opaque_piece_percent": 17, "daylight_through_a_10_nm_film_percent": 23, "width_of_hyperbolic_range_eV": 0.0, "absorption_of_a_small_sphere_in_water_um2_per_um3": {"400 to 700 nm": 11, "700 to 1350 nm": 2.2}, "mean_interband_ε2_from_800_to_2500_nm": 40}, "ground_state": {"method": "r²SCAN", "program": "dft", "energy_above_hull_meV_per_atom": 47, "magnetic_order": "none"}, "notes_on_the_results": {"notes": ["The free electrons' plasma energy is 7.78 eV (7.9 across c and 7.6 along c). With the transitions between bands, the lowest plasmon lies at 9.06 eV, where the mean ε₁ rises through zero and ε₂, with the free electrons' part, is 1.7.", "The mean ε₂ of the transitions between bands is already over 1 at 0.3 eV, the lowest energy that is looked at, so no onset is given. A clear window, in which it stays under 1 just above the plasmon, is looked for only where the plasmon lies under 5 eV.", "At 633 nm, by axis, ε is −25 + 13i across c and −17 + 20i along c. Depending on the polarisation, it reflects 84% across c and 73% along c, a contrast of 11 points.", "Between 0.5 and 5 eV, a small sphere of it in water absorbs with its most prominent peak at 4.56 eV, where its cross-section for each volume is 176 μm² per μm³ and ε is −3.1 + 2.6i for the polarisation that absorbs most. The sphere's plasmon needs ε₁ near −3.5 and a small ε₂.", "The remaining notes are on the crystal's structure and ground state.", "Another structure of this formula, one from Alexandria in space group P-3m1, lies 34 meV per atom below the crystal."]}, "run_times": {"this_property": ["r²SCAN single point with independent-particle optics (5 atoms, 675 k-points, 63 bands, k·p interpolation between the k-points): 54 s on 4 vCPUs (Intel Xeon)."]}}